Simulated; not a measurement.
{"formula": "CuRhIrS4", "space_group": "Imma", "property": "optical response and colour of a metal", "method": {"name": "r²SCAN", "program": "dft", "known_error": "In our tests on 21 metals, its reflectance near 633 nm missed the measured one by 4 percentage points in the median, but by 19 to 28 in copper, TiN and AuAl₂, and in an earlier test by 38 in VN."}, "notes": ["The spectrum is that of independent particles, without local fields or spin–orbit coupling. The free electrons' damping isn't calculated, but taken as 0.1 eV. The transitions between bands are smeared by 0.1 eV, and their lifetimes, which would smooth peaks and dips, are left out.", "A reflectance is a flat surface's at normal incidence, and the colour is that of its mirror reflection in daylight. They and ε are means over polarisations. The film is free-standing and has that mean ε, and the sunlight is AM1.5G. The sphere is far smaller than the wavelength, and a value for a range is a mean over photon energy.", "The lowest plasmon is taken as the first energy at which ε₁ rises through zero with an ε₂ under 2, or under 5 if that zero is sharp. The strongest peak of energy loss can lie far higher. Over 8 eV ε₁ often grazes zero, so the plasmon can be many eV wide, and another zero could have counted. Its energy hasn't been tested against measurement."], "values": {"unscreened_plasma_energy_of_free_electrons_eV": 2.05, "least_unscreened_plasma_energy_over_polarisations_eV": 1.89, "polarisation_of_plasmon_and_onset": "along c", "lowest_plasmon_eV": 21.69, "interband_onset_eV": null, "reflectance_percent": {"450 nm": 41, "550 nm": 40, "633 nm": 35, "650 nm": 35}, "permittivity_at_633_nm": {"ε1": 13, "ε2": 6.8}, "interband_ε2": {"0.5 eV": 27, "0.75 eV": 13, "1 eV": 3.6, "1.25 eV": 3.6, "1.5 eV": 5.6, "2 eV": 7.0, "3 eV": 10, "5 eV": 5.8}, "colour_CIELAB": {"L*": 69, "a*": -4, "b*": -3, "C*": 5}, "sunlight_absorbed_by_an_opaque_piece_percent": 63, "daylight_through_a_10_nm_film_percent": 35, "width_of_hyperbolic_range_eV": 0.0, "absorption_of_a_small_sphere_in_water_um2_per_um3": {"400 to 700 nm": 10, "700 to 1350 nm": 5.3}, "mean_interband_ε2_from_800_to_2500_nm": 9.1}, "structure": {"cell": {"a": 6.88, "b": 7.026, "c": 9.815}, "sites": [["Cu", "4e", 0, 0.25, 0.6281], ["Rh", "4c", 0.25, 0.25, 0.25], ["Ir", "4a", 0, 0, 0], ["S", "8h", 0, 0.0176, 0.2404], ["S", "8i", 0.2302, 0.25, 0.0083]], "relaxed_in": "r²SCAN", "starting_structure": "a calculated one from the Alexandria database"}, "ground_state": {"method": "r²SCAN", "program": "dft", "energy_above_hull_meV_per_atom": 0, "magnetic_order": "none"}, "notes_on_the_results": {"notes": ["The free electrons' plasma energy is 2.05 eV (1.9 along a, 2.1 along b and 2.2 along c). The plasmon is given for light polarised along c, where the crystal conducts best. That polarisation's ε₁ first rises through zero at 1.01 eV, but with an ε₂ of 4.5 that is too damped to count as a plasmon. With such a loss a zero counts only if its width is under a fifth of its energy, and this one's width is 0.25 eV, which depends on the assumed damping. The lowest zero that is sharp, or has little loss, is the plasmon at 21.69 eV.", "Up to 8 eV, the mean ε₂ of the transitions between bands has local peaks of 16 at 2.6 eV and 8.4 at 6.5 eV. For light polarised along c, the ε₂ of the transitions between bands is already over 1 at 0.3 eV, the lowest energy that is looked at, so no onset is given. A clear window, in which it stays under 1 just above the plasmon, is looked for only where the plasmon lies under 5 eV.", "At 633 nm, depending on the polarisation, it reflects 37% along a, 34% along b and 34% along c, a contrast of 4 points by the unrounded values.", "Between 0.5 and 5 eV, a small sphere of it in water absorbs with its most prominent peak at 0.94 eV, where its cross-section for each volume is 15 μm² per μm³ and ε is −0.92 + 4.6i for the polarisation that absorbs most. By 5 eV that cross-section has risen further, to 46. The sphere's plasmon needs ε₁ near −3.5 and a small ε₂.", "From 6.62 eV to 6.88 eV, ε₁ is negative for one polarisation and positive for another, and that is the widest of several such stretches. But to count as hyperbolic it has to be larger in size than ε₂ in both, and no such range is 0.05 eV wide. Within that stretch it comes nearest at 6.72 eV, where ε is 1.1 + 7.6i along a, −0.23 + 7.1i along b and 0.58 + 7.3i along c."]}, "run_times": {"this_property": ["r²SCAN single point with independent-particle optics (14 atoms, 288 k-points, 144-point k-mesh for the optics, 169 bands, k·p interpolation between the k-points): 2.5 min on 4 vCPUs (AMD EPYC)."]}}